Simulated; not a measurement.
{"formula": "V13Mn2", "space_group": "P-1", "property": "Bader charges", "method": {"name": "r²SCAN, with Bader's analysis of the density", "program": "our DFT code", "known_error": "In our tests on over 100 crystals, our DFT code's and VASP's mean charges of an element differed by 0.01 e in the median, and by about 0.3 e at most, in perchlorates, where our DFT code's match a calculation with all the electrons."}, "notes": ["Sites are numbered by element in the order of the structure's list, and are given only where an element's atoms differ by 0.05 e or more.", "A Bader charge is not an oxidation state: in a salt it's usually smaller, and in an alloy it also counts how the atoms share the space.", "Our own script averages the atoms' charges, and gives any maximum of the density on a bond between two like atoms of a non-metal or metalloid to those atoms.", "Electrons between the atoms, as in an electride, count as an atom's unless the density has a maximum there."], "caution": "The crystal's structure or ground state is in some doubt; see the notes after the results.", "structure": {"cell": {"a": 4.898, "b": 6.613, "c": 6.608, "alpha": 66.26, "beta": 81.69, "gamma": 81.45}, "sites": [["V", "1a", 0, 0, 0], ["V", "2i", 0.0646, 0.7275, 0.4033], ["V", "2i", 0.1954, 0.207, 0.1946], ["V", "2i", 0.2675, 0.9377, 0.5982], ["V", "2i", 0.3215, 0.6637, -0.0001], ["V", "2i", 0.4146, 0.4027, 0.3923], ["V", "2i", 0.4617, 0.1397, 0.8002], ["Mn", "2i", 0.1335, 0.4673, 0.799]], "relaxed_in": "r²SCAN", "starting_structure": "a calculated one from the Alexandria database"}, "values": {"mean_charges_e": {"V": 0.16, "Mn": -1.06}, "charges_of_unlike_sites_e": {"V1": 0.07, "V2": 0.23, "V3": 0.23, "V4": 0.03, "V5": 0.24, "V6": 0.17, "V7": 0.12}, "mean_basin_volumes_Å3": {"V": 12.5, "Mn": 15.3}}, "ground_state": {"method": "r²SCAN", "program": "our DFT code", "energy_above_hull_meV_per_atom": 14, "magnetic_order": "ferrimagnetic"}, "notes_on_the_results": {"notes": ["The remaining notes are on the crystal's structure and ground state.", "DFT often gives a metal weak moments that the real one lacks, so this one's may not be real."]}, "run_times": {"this_property": ["Our DFT code, r²SCAN single point with Bader charges (15 atoms, 480 k-points, spin-polarised): 4.6 min on 16 vCPUs (AMD EPYC)."]}}